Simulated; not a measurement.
{"formula": "NaLi2PuCl8", "space_group": "P-1", "property": "electric field gradients and quadrupole couplings", "method": {"name": "r²SCAN+U (U = 1 eV on Pu)", "program": "dft", "known_error": "In our tests on 74 crystals, none a known magnet or with a U, 83 quadrupole couplings lay typically 10% from the measured ones, but small ones can be far off, and in four salts with nearly degenerate d orbitals Fe's Mössbauer splittings were mostly 1.6 to 3 times too large."}, "notes": ["The gradients are for atoms at rest. Vzz is the tensor's principal value of largest size. A coupling is the size of eQVzz/h, for the isotope's tabulated quadrupole moment Q (Stone, IAEA, INDC(NDS)-0833, 2021). A site's number counts its element's sites in the structure's order.", "Spin–orbit coupling is left out, which can move the gradients at and beside Pu. In our tests it moved some heavy elements' by next to nothing, and Bi's in Bi₂Se₃ by over half.", "The gradients are those of the magnetic state, whose order, uneven filling of the orbitals or slight distortion can give a site a gradient or an asymmetry that the structure's symmetry forbids. Where it makes a site's atoms differ, the largest is given. An NQR line leaves out the hyperfine field of that order, which would split it.", "The remaining notes are on the crystal's structure and ground state.", "r²SCAN+U can choose the wrong magnetic order, or give one to a crystal that really has none."], "caution": "Some of these results are doubtful; see the notes after them.", "values": {"sites": {"Na": {"Vzz_1e21_V_per_m2": -1.53, "asymmetry": 0.23, "isotope": "23Na", "quadrupole_coupling_size_MHz": 3.84, "highest_NQR_line_MHz": 1.93}, "Li": {"Vzz_1e21_V_per_m2": 0.125, "asymmetry": 0.89, "isotope": "7Li", "quadrupole_coupling_size_MHz": 0.121, "highest_NQR_line_MHz": 0.068}, "Pu": {"Vzz_1e21_V_per_m2": null}, "Cl1": {"Vzz_1e21_V_per_m2": 10.1, "asymmetry": 0.2, "Vzz_axis": "towards a neighbouring Pu", "isotope": "35Cl", "quadrupole_coupling_size_MHz": 19.9, "highest_NQR_line_MHz": 10.0}, "Cl2": {"Vzz_1e21_V_per_m2": 8.9, "asymmetry": 0.27, "Vzz_axis": "towards a neighbouring Pu", "isotope": "35Cl", "quadrupole_coupling_size_MHz": 17.6, "highest_NQR_line_MHz": 8.9}, "Cl3": {"Vzz_1e21_V_per_m2": 9.6, "asymmetry": 0.25, "Vzz_axis": "towards a neighbouring Pu", "isotope": "35Cl", "quadrupole_coupling_size_MHz": 19.0, "highest_NQR_line_MHz": 9.58}, "Cl4": {"Vzz_1e21_V_per_m2": -1.74, "asymmetry": 0.87, "Vzz_axis": "at 65° to its shortest bond (to Li)", "isotope": "35Cl", "quadrupole_coupling_size_MHz": 3.43, "highest_NQR_line_MHz": 1.92}}}, "structure": {"cell": {"a": 6.374, "b": 6.565, "c": 8.261, "alpha": 72.97, "beta": 90.15, "gamma": 78.41}, "sites": [["Na", "1a", 0, 0, 0], ["Li", "2i", 0.4598, 0.3602, 0.1632], ["Pu", "1b", 0, 0, 0.5], ["Cl", "2i", 0.1309, 0.218, 0.6652], ["Cl", "2i", 0.1112, 0.242, 0.223], ["Cl", "2i", 0.3644, 0.7475, 0.5485], ["Cl", "2i", 0.3857, 0.7333, 0.0619]], "relaxed_in": "r²SCAN+U (U = 1 eV on Pu)", "starting_structure": "a calculated one from the Alexandria database"}, "ground_state": {"method": "r²SCAN+U", "program": "dft", "energy_above_hull_meV_per_atom": 100, "magnetic_order": "ferromagnetic", "kind_of_order_is_decided_in_this_method": false}, "notes_on_the_results": {"notes": ["In 10²¹ V/m², Vzz comes out as +4.98 (asymmetry 0.31) at Pu. That isn't given as a value, since the f shell may be partly filled, and this calculation can't be relied on for which of its orbitals are filled.", "By Löwdin's projections, Cl1's p orbital along the axis of Vzz holds 1.63 electrons, and the two across it 1.81 each on average; Cl2's p orbital along the axis of Vzz holds 1.68 electrons, and the two across it 1.84 each on average; Cl3's p orbital along the axis of Vzz holds 1.65 electrons, and the two across it 1.82 each on average. These counts move charge from anions to cations, so they compare only between sites with like neighbours, and to about 0.03 electron. In our tests an imbalance of under 0.2 electron followed the gradient poorly.", "Where the asymmetry is near 1, Vzz's sign and axis say little.", "The remaining notes are on the crystal's structure and ground state.", "The crystal's relaxation moved far from the starting structure.", "The ground state's moments on plutonium are the spins alone, without the orbital moments that spin–orbit coupling brings. The real moments on plutonium, and their order, may be quite different, or they may vanish.", "The magnetic order is undecided, since the lowest states are too close to rank with confidence.", "The gap depends on the order: in r²SCAN+U and on the same k-points, another state, with opposed spins and no net moment, has a gap that is 0.05 eV wider.", "The electrons with a U may settle in several states, and this is the lowest that a search found in this cell."]}, "run_times": {"this_property": ["r²SCAN+U single point with electric field gradients (12 atoms, 144 k-points, spin-polarised): 72 s on 16 vCPUs (Intel Xeon).", "r²SCAN+U single point (12 atoms, 144 k-points, spin-polarised): 36 s on 16 vCPUs (Intel Xeon).", "Together these used 29 vCPU-minutes."]}}